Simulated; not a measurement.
{"series": "In adatoms at steps of Cu", "what_changes": "the step", "about": "These values are gathered from the members' own records, and the series may have further members that aren't given here. A pair of members is compared in the methods that have both. The methods disagree on it if two put it in opposite orders, each by more than any stated margin, and it's otherwise too close to tell if one is within that margin. Signs are counted likewise. A percentage is null where the mean size is within the margin. Agreement between methods doesn't show that they're right.", "quantities": [{"quantity": "barrier for hopping along the step's foot, in eV", "methods_and_checks": ["Plane-wave PAW in the DFT code. Sites and paths were searched on a learned potential that was corrected to each member's first method, and were converged in every semilocal one, while any hybrid's values are single points. The steps lie only four to six rows apart, and wider terraces weren't tried. That, the slab's thinness and its k-mesh can each move a small value by a large part of itself. A barrier for hopping is the highest saddle on the lowest route that was found from the adatom's lowest site to a copy of it, less that site's energy. Against 5 measured barriers along steps, r²SCAN+rVV10's median error is 35% (0.27 eV), and against 10 measured Ehrlich–Schwoebel barriers it is 0.15 eV (120% of their mean size), with 0.68 eV the worst. PBEsol's are 39% and 136%, and RPBE's 30% and 98%. Always guessing the median measured value would err by 18% and 0.05 eV (44%), so both miss our marks. It was noticed afterwards that one measured descent probably counts from a trap at the step's brink. Counted so, r²SCAN+rVV10's median error falls to 0.10 eV (85%), which still misses. Real steps have kinks, at which descent can be easier."], "members": [{"member": "a B step (with a triangular microfacet) of Cu(111)", "r²SCAN+rVV10": 0.245, "PBEsol": 0.245, "RPBE": 0.175}, {"member": "a close-packed step of Cu(100)", "r²SCAN+rVV10": 0.179, "PBEsol": 0.179, "RPBE": 0.12}, {"member": "an A step (with a square microfacet) of Cu(111)", "r²SCAN+rVV10": 0.154, "PBEsol": 0.157, "RPBE": 0.108}], "agreement": {"margin": 0.02, "all methods": {"on_each_member's_sign": {"agree": 3, "disagree": 0}, "on_each_pair's_order": {"agree": 2, "disagree": 0, "too_close_to_tell": 1}}, "PBEsol against r²SCAN+rVV10": {"on_each_member's_sign": {"agree": 3, "disagree": 0}, "on_each_pair's_order": {"agree": 3, "disagree": 0}, "mean_difference": 0.001, "mean_absolute_difference_as_percent_of_the_mean_size": 0.5, "mean_absolute_difference_in_changes_between_members_as_percent_of_their_mean_size": 3.3}, "RPBE against r²SCAN+rVV10": {"on_each_member's_sign": {"agree": 3, "disagree": 0}, "on_each_pair's_order": {"agree": 2, "disagree": 0, "too_close_to_tell": 1}, "mean_difference": -0.0583, "mean_absolute_difference_as_percent_of_the_mean_size": 30.3, "mean_absolute_difference_in_changes_between_members_as_percent_of_their_mean_size": 26.4}}}, {"quantity": "Ehrlich–Schwoebel barrier, by a hop, in eV", "methods_and_checks": ["Plane-wave PAW in the DFT code. Sites and paths were searched on a learned potential that was corrected to each member's first method, and were converged in every semilocal one, while any hybrid's values are single points. The steps lie only four to six rows apart, and wider terraces weren't tried. That, the slab's thinness and its k-mesh can each move a small value by a large part of itself. An Ehrlich–Schwoebel barrier is the descent's saddle less that of the terrace's hop. Against 5 measured barriers along steps, r²SCAN+rVV10's median error is 35% (0.27 eV), and against 10 measured Ehrlich–Schwoebel barriers it is 0.15 eV (120% of their mean size), with 0.68 eV the worst. PBEsol's are 39% and 136%, and RPBE's 30% and 98%. Always guessing the median measured value would err by 18% and 0.05 eV (44%), so both miss our marks. It was noticed afterwards that one measured descent probably counts from a trap at the step's brink. Counted so, r²SCAN+rVV10's median error falls to 0.10 eV (85%), which still misses. Real steps have kinks, at which descent can be easier."], "members": [{"member": "a B step (with a triangular microfacet) of Cu(111)", "r²SCAN+rVV10": 0.281, "PBEsol": 0.273, "RPBE": 0.206}, {"member": "a close-packed step of Cu(100)", "r²SCAN+rVV10": 0.231, "PBEsol": 0.223, "RPBE": 0.157}, {"member": "an A step (with a square microfacet) of Cu(111)", "r²SCAN+rVV10": 0.261, "PBEsol": 0.247, "RPBE": 0.189}], "agreement": {"margin": 0.02, "all methods": {"on_each_member's_sign": {"agree": 3, "disagree": 0}, "on_each_pair's_order": {"agree": 2, "disagree": 0, "too_close_to_tell": 1}}, "PBEsol against r²SCAN+rVV10": {"on_each_member's_sign": {"agree": 3, "disagree": 0}, "on_each_pair's_order": {"agree": 2, "disagree": 0, "too_close_to_tell": 1}, "mean_difference": -0.01, "mean_absolute_difference_as_percent_of_the_mean_size": 3.9, "mean_absolute_difference_in_changes_between_members_as_percent_of_their_mean_size": 12.0}, "RPBE against r²SCAN+rVV10": {"on_each_member's_sign": {"agree": 3, "disagree": 0}, "on_each_pair's_order": {"agree": 2, "disagree": 0, "too_close_to_tell": 1}, "mean_difference": -0.0737, "mean_absolute_difference_as_percent_of_the_mean_size": 28.6, "mean_absolute_difference_in_changes_between_members_as_percent_of_their_mean_size": 6.0}}}, {"quantity": "Ehrlich–Schwoebel barrier, by exchange, in eV", "methods_and_checks": ["Plane-wave PAW in the DFT code. Sites and paths were searched on a learned potential that was corrected to each member's first method, and were converged in every semilocal one, while any hybrid's values are single points. The steps lie only four to six rows apart, and wider terraces weren't tried. That, the slab's thinness and its k-mesh can each move a small value by a large part of itself. An Ehrlich–Schwoebel barrier is the descent's saddle less that of the terrace's hop. Against 5 measured barriers along steps, r²SCAN+rVV10's median error is 35% (0.27 eV), and against 10 measured Ehrlich–Schwoebel barriers it is 0.15 eV (120% of their mean size), with 0.68 eV the worst. PBEsol's are 39% and 136%, and RPBE's 30% and 98%. Always guessing the median measured value would err by 18% and 0.05 eV (44%), so both miss our marks. It was noticed afterwards that one measured descent probably counts from a trap at the step's brink. Counted so, r²SCAN+rVV10's median error falls to 0.10 eV (85%), which still misses. Real steps have kinks, at which descent can be easier."], "members": [{"member": "a B step (with a triangular microfacet) of Cu(111)", "r²SCAN+rVV10": 0.186, "PBEsol": 0.176, "RPBE": 0.202}, {"member": "a close-packed step of Cu(100)", "r²SCAN+rVV10": 0.352, "PBEsol": 0.357, "RPBE": 0.342}, {"member": "an A step (with a square microfacet) of Cu(111)", "r²SCAN+rVV10": 0.385, "PBEsol": 0.377, "RPBE": 0.38}], "agreement": {"margin": 0.02, "all methods": {"on_each_member's_sign": {"agree": 3, "disagree": 0}, "on_each_pair's_order": {"agree": 2, "disagree": 0, "too_close_to_tell": 1}}, "PBEsol against r²SCAN+rVV10": {"on_each_member's_sign": {"agree": 3, "disagree": 0}, "on_each_pair's_order": {"agree": 2, "disagree": 0, "too_close_to_tell": 1}, "mean_difference": -0.00433, "mean_absolute_difference_as_percent_of_the_mean_size": 2.5, "mean_absolute_difference_in_changes_between_members_as_percent_of_their_mean_size": 7.5}, "RPBE against r²SCAN+rVV10": {"on_each_member's_sign": {"agree": 3, "disagree": 0}, "on_each_pair's_order": {"agree": 3, "disagree": 0}, "mean_difference": 0.000333, "mean_absolute_difference_as_percent_of_the_mean_size": 3.4, "mean_absolute_difference_in_changes_between_members_as_percent_of_their_mean_size": 13.1}}}, {"quantity": "energy at the step's foot, from the terrace, in eV", "methods_and_checks": ["Plane-wave PAW in the DFT code. Sites and paths were searched on a learned potential that was corrected to each member's first method, and were converged in every semilocal one, while any hybrid's values are single points. The steps lie only four to six rows apart, and wider terraces weren't tried. That, the slab's thinness and its k-mesh can each move a small value by a large part of itself. It is negative where the step's foot binds the adatom more strongly than the terrace does. It wasn't checked against measurements."], "members": [{"member": "a B step (with a triangular microfacet) of Cu(111)", "r²SCAN+rVV10": -0.605, "PBEsol": -0.595, "RPBE": -0.383}, {"member": "a close-packed step of Cu(100)", "r²SCAN+rVV10": -0.402, "PBEsol": -0.387, "RPBE": -0.265}, {"member": "an A step (with a square microfacet) of Cu(111)", "r²SCAN+rVV10": -0.596, "PBEsol": -0.592, "RPBE": -0.394}], "agreement": {"margin": 0.02, "all methods": {"on_each_member's_sign": {"agree": 3, "disagree": 0}, "on_each_pair's_order": {"agree": 2, "disagree": 0, "too_close_to_tell": 1}}, "PBEsol against r²SCAN+rVV10": {"on_each_member's_sign": {"agree": 3, "disagree": 0}, "on_each_pair's_order": {"agree": 2, "disagree": 0, "too_close_to_tell": 1}, "mean_difference": 0.00967, "mean_absolute_difference_as_percent_of_the_mean_size": 1.8, "mean_absolute_difference_in_changes_between_members_as_percent_of_their_mean_size": 5.4}, "RPBE against r²SCAN+rVV10": {"on_each_member's_sign": {"agree": 3, "disagree": 0}, "on_each_pair's_order": {"agree": 2, "disagree": 0, "too_close_to_tell": 1}, "mean_difference": 0.187, "mean_absolute_difference_as_percent_of_the_mean_size": 35.0, "mean_absolute_difference_in_changes_between_members_as_percent_of_their_mean_size": 41.9}}}, {"quantity": "adsorption energy at the step's foot, in eV", "methods_and_checks": ["Plane-wave PAW in the DFT code. Sites and paths were searched on a learned potential that was corrected to each member's first method, and were converged in every semilocal one, while any hybrid's values are single points. The steps lie only four to six rows apart, and wider terraces weren't tried. That, the slab's thinness and its k-mesh can each move a small value by a large part of itself. An adsorption energy is from the clean slab and the free atom, and is negative where the atom binds. Against 26 measured adsorption energies of metal atoms, nearly all on metals, r²SCAN+rVV10's median error is 26% (0.53 eV; always guessing the measured median gives 15%), and it binds too strongly in 21. That misses our mark of 10%."], "members": [{"member": "a B step (with a triangular microfacet) of Cu(111)", "r²SCAN+rVV10": -3.503, "PBEsol": -3.501, "RPBE": -2.54}, {"member": "a close-packed step of Cu(100)", "r²SCAN+rVV10": -3.471, "PBEsol": -3.467, "RPBE": -2.507}, {"member": "an A step (with a square microfacet) of Cu(111)", "r²SCAN+rVV10": -3.514, "PBEsol": -3.504, "RPBE": -2.554}], "agreement": {"margin": 0.02, "all methods": {"on_each_member's_sign": {"agree": 3, "disagree": 0}, "on_each_pair's_order": {"agree": 2, "disagree": 0, "too_close_to_tell": 1}}, "PBEsol against r²SCAN+rVV10": {"on_each_member's_sign": {"agree": 3, "disagree": 0}, "on_each_pair's_order": {"agree": 2, "disagree": 0, "too_close_to_tell": 1}, "mean_difference": 0.00533, "mean_absolute_difference_as_percent_of_the_mean_size": 0.2, "mean_absolute_difference_in_changes_between_members_as_percent_of_their_mean_size": 18.6}, "RPBE against r²SCAN+rVV10": {"on_each_member's_sign": {"agree": 3, "disagree": 0}, "on_each_pair's_order": {"agree": 2, "disagree": 0, "too_close_to_tell": 1}, "mean_difference": 0.962, "mean_absolute_difference_as_percent_of_the_mean_size": 27.5, "mean_absolute_difference_in_changes_between_members_as_percent_of_their_mean_size": 9.3}}}]}